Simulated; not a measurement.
{"material": "Ba on BAs(001)", "family": "semiconductors under one contact", "design": {"semiconductor": "BAs", "face": "(001)", "contact": "Ba"}, "name": "Ba on BAs(001)", "semiconductor": "BAs", "semiconductor_face": "(001)", "contact": "Ba", "contact_structure": "bcc", "contact_space_group": "Im-3m", "spin": "none, so any magnetic order is left out", "terminating_element": null, "segregated_element": null, "method": "Periodic cells of alternating semiconductor and contact, each with two interfaces and its own orientation of the contact, which takes the strain. The learned potential PET-MAD chose each cell's endings and arrangement. Our DFT code then relaxed all but the semiconductor's middle in r²SCAN (PAW, 480 eV). A barrier joins r²SCAN's Fermi level to the bulk's HSE06 band edges through the electrostatic potential in that middle, with spin–orbit coupling in the valence edge. It and the interface energy are means of the cell's two interfaces. The interface energy is against the bulk semiconductor and the strained contact, whose strain energy is the learned potential's, at the chemical potentials given, which are in the middle of any range that is left free, and against the pure element for any added atoms. That with no reservoir has each cell at the potentials that favour it least, of those that the two crystals allow. A relaxation has settled once its forces are under 0.12 eV/Å and the next step promises under 0.03 eV, or once they are under 0.35 eV/Å and two steps have gained under 0.03 eV.", "check_against_measurements": {"summary": "The calculated electron barriers were compared with 84 published values, for cleanly laid metals and a few silicides on 16 semiconductors, and their difference between two semiconductors under one contact was 0.42 eV off (root mean square), or 0.38 eV without two partly finished cases. Diamond, SiC, GaN and ZnO were then set aside, as their barriers had been 0.6 to 1.2 eV off in separate checks of changing the contact, and on the other eleven it was 0.30 eV off, against 0.58 eV for predicting none, with barriers that were 0.16 eV too low on average, and nearly 0.4 eV on ZnS, ZnTe and CdTe. The difference between two contacts on one III–V crystal was worse than predicting none, and so was that between two nitrides or other such compounds on Si or Ge. On Ge, counting a later comparison, six of the seven contacts that were calculated under 0.35 eV measure 0.49 to 0.60. The ordered alloys, InAs, GaSb, AlSb, AlP, BP, BAs, BeTe, CdSe, the polar faces of CdS, compound contacts on any of these but Si and Ge, hole barriers, interface energies and the effect of changing the face are unchecked.", "properties": {"electron barrier": {"bar": "missed, with an error in a change of 0.42 eV, against a bar of 0.40 and 1.50 for predicting no change, once two partly finished cases are counted", "least_change_taken_as_resolved": "0.45 eV"}}, "failed": {"a barrier's change between two contacts on one III–V crystal": "an error in a change of 0.22 eV, against a bar of 0.40 and 0.17 for predicting no change", "a barrier's change between two nitrides or other such compounds on Si or Ge": "an error in a change of 0.36 eV, against a bar of 0.40 and 0.26 for predicting no change"}}, "notes": ["arsenic's chemical potential is against its layers as r²SCAN relaxed them, which lie much further apart than in grey arsenic", "every interface is clean and at 0 K; the search lets the outer 3 to 4 Å of each crystal mix, which for a reactive metal can take up most or all of the contact, as that may be only 11 Å thick", "the search is short and can miss the lowest arrangement, and the barriers have no image lowering or band bending", "the k-mesh is shifted to leave out the zone's centre, so states at a band's very edge aren't sampled; a negative barrier means that the Fermi level lies in the band, and its size is rough", "VASP supplied the band edges' small steps from the k-mesh to the true extrema, and the spin–orbit shift"], "caution": "Some of these results are doubtful; see the notes after them.", "electron_barrier_eV": 1.42, "hole_barrier_eV": 0.34, "hse06_band_gap_eV": 1.76, "interface_energy_J_per_m2": -2.62, "interface_energy_with_no_reservoir_J_per_m2": -2.51, "values_are": "means over the cells", "cells_without_a_result": 0, "barrier_standard_error_eV": 0.5, "barrier_standard_error_is": "from the difference between a cell's two interfaces", "chemical_potentials_against_the_elements_eV": {"B": -0.1, "As": -0.1, "Ba": 0.0}, "cells": [{"contact_face": "(100)", "contact_strains_percent": [-5.5, -5.5], "area_angstrom2": 45.8, "formula": "As42B36Ba12", "electron_barrier_eV": 1.42, "hole_barrier_eV": 0.34, "interface_energy_J_per_m2": -2.62, "rough_electron_barriers_at_the_semiconductors_upper_and_lower_faces_from_the_field_in_its_middle_eV": [0.91, 1.92], "k_mesh": [4, 4, 1], "largest_force_eV_per_angstrom": 0.063, "relaxation_settled": true, "thickest_mixed_layer_angstrom": 3.4, "contact_atoms": 12, "contact_atoms_over_3.6_angstrom_from_the_semiconductors": 0, "structure_from_the_learned_potential": {"lattice_angstrom": [[6.769, 0.0, 0.0], [0.0, 6.769, 0.0], [-1.661, 1.673, 39.742]], "species": ["As", "As", "Ba", "Ba", "As", "As", "Ba", "Ba", "B", "B", "B", "B", "As", "As", "As", "As", "B", "B", "B", "B", "As", "As", "As", "As", "B", "B", "B", "B", "As", "As", "As", "As", "B", "B", "B", "B", "As", "As", "As", "As", "B", "B", "B", "B", "As", "As", "As", "As", "B", "B", "B", "B", "As", "As", "As", "As", "B", "B", "B", "B", "As", "As", "As", "As", "B", "B", "B", "B", "As", "As", "As", "As", "B", "B", "B", "B", "As", "As", "As", "As", "Ba", "Ba", "As", "As", "Ba", "Ba", "Ba", "Ba", "Ba", "Ba"], "cartesian_positions_angstrom": [[3.372, 1.701, -12.877], [6.758, 5.086, -12.878], [3.373, 5.081, -12.695], [6.756, 1.698, -12.696], [6.768, 1.697, -9.505], [3.384, 5.082, -9.504], [6.763, 5.08, -9.515], [3.378, 1.695, -9.515], [2.526, 5.077, -7.577], [5.91, 1.693, -7.578], [0.858, 1.693, -7.574], [4.243, 5.077, -7.573], [1.694, 3.386, -6.629], [5.078, 0.002, -6.629], [1.693, 0.002, -6.629], [5.077, 3.385, -6.628], [3.385, 3.288, -5.385], [3.385, 6.865, -5.387], [0.001, 3.481, -5.387], [0.0, 6.672, -5.386], [3.386, 5.078, -4.236], [3.385, 1.692, -4.139], [0.0, 5.077, -4.139], [0.001, 1.694, -4.237], [5.077, 1.692, -2.992], [5.077, 5.077, -2.992], [1.692, 1.692, -2.992], [1.692, 5.077, -2.992], [5.077, 3.384, -1.795], [5.077, 6.769, -1.795], [1.692, 3.384, -1.795], [1.692, 6.769, -1.795], [0.0, 6.769, -0.598], [0.0, 3.384, -0.598], [3.384, 6.769, -0.598], [3.384, 3.384, -0.598], [0.0, 1.692, 0.598], [0.0, 5.077, 0.598], [3.384, 1.692, 0.598], [3.384, 5.077, 0.598], [1.692, 5.077, 1.795], [1.692, 1.692, 1.795], [5.077, 5.077, 1.795], [5.077, 1.692, 1.795], [1.692, 6.769, 2.992], [1.692, 3.384, 2.992], [5.077, 6.769, 2.992], [5.077, 3.384, 2.992], [3.384, 3.383, 4.196], [3.384, 6.768, 4.196], [-0.001, 3.383, 4.18], [-0.0, 6.768, 4.18], [3.384, 5.076, 5.398], [3.384, 1.691, 5.399], [-0.0, 5.076, 5.37], [-0.001, 1.691, 5.37], [5.096, 1.69, 6.581], [1.671, 5.075, 6.58], [1.671, 1.69, 6.581], [5.096, 5.074, 6.58], [1.665, 6.767, 7.778], [5.101, 3.383, 7.777], [1.665, 3.383, 7.777], [5.101, 6.767, 7.777], [3.383, 3.384, 8.908], [3.382, 6.765, 8.908], [6.767, 3.383, 9.042], [6.767, 6.764, 9.042], [3.381, 1.69, 10.054], [3.381, 5.075, 10.062], [6.765, 1.69, 10.269], [6.766, 5.074, 10.276], [1.789, 1.685, 11.362], [1.791, 5.078, 11.362], [4.971, 5.069, 11.362], [4.971, 1.693, 11.363], [2.076, 6.768, 12.565], [2.08, 3.379, 12.567], [4.677, 6.766, 12.568], [4.683, 3.378, 12.566], [6.754, 1.692, 14.639], [3.37, 5.072, 15.073], [1.675, 0.0, 17.44], [5.101, 3.367, 17.43], [5.124, 0.035, 18.112], [1.656, 3.327, 18.119], [1.715, 6.73, 20.682], [5.07, 3.38, 20.677], [1.698, 3.347, 23.829], [5.09, 6.737, 23.828]]}, "structure_relaxed_in_r2scan": {"lattice_angstrom": [[6.769, 0.0, 0.0], [0.0, 6.769, 0.0], [-1.666, 1.669, 40.044]], "species": ["As", "As", "Ba", "Ba", "As", "As", "Ba", "Ba", "B", "B", "B", "B", "As", "As", "As", "As", "B", "B", "B", "B", "As", "As", "As", "As", "B", "B", "B", "B", "As", "As", "As", "As", "B", "B", "B", "B", "As", "As", "As", "As", "B", "B", "B", "B", "As", "As", "As", "As", "B", "B", "B", "B", "As", "As", "As", "As", "B", "B", "B", "B", "As", "As", "As", "As", "B", "B", "B", "B", "As", "As", "As", "As", "B", "B", "B", "B", "As", "As", "As", "As", "Ba", "Ba", "As", "As", "Ba", "Ba", "Ba", "Ba", "Ba", "Ba"], "cartesian_positions_angstrom": [[3.376, 1.697, -12.929], [6.762, 5.082, -12.927], [3.376, 5.078, -12.745], [6.76, 1.694, -12.745], [6.768, 1.694, -9.497], [3.384, 5.078, -9.497], [6.768, 5.079, -9.541], [3.383, 1.694, -9.542], [2.527, 5.077, -7.57], [5.912, 1.692, -7.57], [0.855, 1.692, -7.569], [4.24, 5.076, -7.569], [1.692, 3.384, -6.631], [5.076, -0.0, -6.631], [1.692, -0.0, -6.631], [5.076, 3.384, -6.631], [3.384, 3.286, -5.394], [3.384, 6.868, -5.394], [-0.0, 3.483, -5.394], [-0.0, 6.671, -5.395], [3.384, 5.077, -4.244], [3.384, 1.692, -4.141], [-0.0, 5.077, -4.141], [-0.0, 1.692, -4.244], [5.077, 1.692, -2.992], [5.077, 5.077, -2.992], [1.692, 1.692, -2.992], [1.692, 5.077, -2.992], [5.077, 3.384, -1.795], [5.077, 6.769, -1.795], [1.692, 3.384, -1.795], [1.692, 6.769, -1.795], [0.0, 6.769, -0.598], [0.0, 3.384, -0.598], [3.384, 6.769, -0.598], [3.384, 3.384, -0.598], [0.0, 1.692, 0.598], [0.0, 5.077, 0.598], [3.384, 1.692, 0.598], [3.384, 5.077, 0.598], [1.692, 5.077, 1.795], [1.692, 1.692, 1.795], [5.077, 5.077, 1.795], [5.077, 1.692, 1.795], [1.692, 6.769, 2.992], [1.692, 3.384, 2.992], [5.077, 6.769, 2.992], [5.077, 3.384, 2.992], [3.384, 3.384, 4.197], [3.384, 6.768, 4.197], [-0.0, 3.384, 4.181], [0.0, 6.768, 4.181], [3.384, 5.076, 5.4], [3.384, 1.691, 5.4], [-0.0, 5.076, 5.371], [-0.0, 1.691, 5.369], [5.098, 1.691, 6.582], [1.671, 5.075, 6.583], [1.669, 1.691, 6.582], [5.097, 5.076, 6.583], [1.665, 6.767, 7.778], [5.102, 3.383, 7.778], [1.665, 3.382, 7.779], [5.102, 6.768, 7.779], [3.385, 3.382, 8.91], [3.382, 6.767, 8.91], [6.767, 3.386, 9.041], [6.769, 6.764, 9.042], [3.383, 1.69, 10.072], [3.383, 5.074, 10.075], [6.767, 1.69, 10.261], [6.767, 5.075, 10.275], [1.788, 1.687, 11.376], [1.79, 5.077, 11.379], [4.975, 5.072, 11.379], [4.978, 1.692, 11.377], [2.056, 6.77, 12.577], [2.069, 3.38, 12.581], [4.696, 6.767, 12.581], [4.708, 3.379, 12.576], [6.763, 1.691, 14.655], [3.381, 5.075, 15.068], [1.675, -0.004, 17.439], [5.1, 3.364, 17.429], [5.121, 0.029, 17.934], [1.656, 3.327, 17.937], [1.713, 6.732, 20.648], [5.068, 3.381, 20.641], [1.699, 3.341, 24.135], [5.09, 6.731, 24.137]]}}], "notes_on_the_results": {"notes": ["in cell 1 the two interfaces together are rich in the semiconductor's anions, as the search could choose among a face's endings and add atoms; a real contact with fewer to draw on could have another barrier", "in cell 1 none of the contact's atoms is clear of the semiconductor's, so the Fermi level is the reacted layer's, which needn't be a metal", "at hole barriers under 0.23 eV the Fermi level is inside r²SCAN's own valence band, whose holes may hold the barrier up", "in its cell the two crystals have mixed, so the interface isn't abrupt: the barrier there is that of the mixed layer found, and not of the contact's own crystal and face, and the interface energy includes the heat of that reaction, as far as this thin cell and short search let it go", "the search could add or remove atoms at the chemical potentials given, as if from a reservoir, and the interface energy includes what that gained; had the two crystals been their only source, with pure elements left over, the same cells would give −2.51 J/m², or less if those elements reacted in turn"]}, "run_times": ["structure search with the learned potential PET-MAD, 3 runs (90 to 150 atoms): 440 to 600 s each on 16 vCPUs (AMD EPYC).", "r²SCAN relaxation in our DFT code (90 atoms): 63 s on 16 vCPUs (Intel Xeon).", "r²SCAN single point in our DFT code (90 atoms): 295 s on 16 vCPUs (Intel Xeon)."]}